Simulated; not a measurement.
{"formula": "NbTe2", "space_group": "Fmm2", "property": "optical response and colour of a metal", "method": {"name": "r²SCAN+rVV10", "program": "dft", "known_error": "In our tests on 21 metals, its reflectance near 633 nm missed the measured one by 4 percentage points in the median, but by 19 to 28 in copper, TiN and AuAl₂, and in an earlier test by 38 in VN."}, "notes": ["The spectrum is that of independent particles, without local fields or spin–orbit coupling. The free electrons' damping isn't calculated, but taken as 0.1 eV. The transitions between bands are smeared by 0.1 eV, and their lifetimes, which would smooth peaks and dips, are left out.", "A reflectance is a flat surface's at normal incidence, and the colour is that of its mirror reflection in daylight. They and ε are means over polarisations. The film is free-standing and has that mean ε, and the sunlight is AM1.5G. The sphere is far smaller than the wavelength, and a value for a range is a mean over photon energy. The dip is the lowest clear local minimum from 390 to 750 nm, and its place is only rough.", "These are the figures of the magnetic order that is given, and can change much with that order. The plasma energy and colour can be far off if the moments are false. Local fields would change ε most for light polarised perpendicular to its layers.", "The lowest plasmon is taken as the first energy at which ε₁ rises through zero with an ε₂ under 2, or under 5 if that zero is sharp. The strongest peak of energy loss can lie far higher.", "The remaining notes are on the crystal's structure and ground state.", "r²SCAN+rVV10 can give a metal moments that are too large, or that the real one lacks, and can choose the wrong order."], "caution": "The crystal's structure or ground state is in some doubt; see the notes after the results.", "structure": {"cell": {"a": 3.721, "b": 14.172, "c": 6.39}, "sites": [["Nb", "4a", 0, 0, 0], ["Te", "8c", 0, 0.1285, 0.3344]], "relaxed_in": "r²SCAN+rVV10", "starting_structure": "a calculated one from the Alexandria database"}, "values": {"unscreened_plasma_energy_of_free_electrons_eV": 1.56, "least_unscreened_plasma_energy_over_polarisations_eV": 0.95, "polarisation_of_plasmon_and_onset": "along c", "lowest_plasmon_eV": 6.86, "interband_onset_eV": 0.56, "reflectance_percent": {"450 nm": 36, "550 nm": 40, "633 nm": 36, "650 nm": 35}, "permittivity_at_633_nm": {"ε1": 13, "ε2": 6.8}, "dip_in_reflectance": {"wavelength_nm": 440, "reflectance_percent": 35}, "interband_ε2": {"0.5 eV": 6.4, "0.75 eV": 7.6, "1 eV": 7.9, "1.25 eV": 7.9, "1.5 eV": 6.9, "2 eV": 6.9, "3 eV": 8.9, "5 eV": 11}, "colour_CIELAB": {"L*": 68, "a*": -4, "b*": 3, "C*": 5}, "sunlight_absorbed_by_an_opaque_piece_percent": 63, "daylight_through_a_10_nm_film_percent": 37, "width_of_hyperbolic_range_eV": 0.04, "absorption_of_a_small_sphere_in_water_um2_per_um3": {"400 to 700 nm": 7.1, "700 to 1350 nm": 3.4}, "mean_interband_ε2_from_800_to_2500_nm": 7.5}, "ground_state": {"method": "r²SCAN+rVV10", "program": "dft", "energy_above_hull_meV_per_atom": 11, "magnetic_order": "ferromagnetic", "kind_of_order_is_decided_in_this_method": false}, "notes_on_the_results": {"notes": ["The free electrons' plasma energy is 1.56 eV (1.8 along a, 1.0 along b and 1.8 along c). The plasmon is given for light polarised along c, where the crystal conducts best. That polarisation's ε₁ first rises through zero at 0.41 eV, but with an ε₂ of 4.7 that is too damped to count as a plasmon. With such a loss a zero counts only if its width is under a fifth of its energy, and this one's width is 0.09 eV, which depends on the assumed damping. The lowest zero that is sharp, or has little loss, is the plasmon at 6.86 eV. By axis, the lowest plasmons are: 6.96 eV (a zero at 0.39 eV is too damped) along a, none under 8 eV (a zero at 0.17 eV is too damped) along b and 6.86 eV (a zero at 0.41 eV is too damped) along c.", "Up to 8 eV, the mean ε₂ of the transitions between bands has local peaks of 8.9 at 1.1 eV, 12 at 2.4 eV and 17 at 3.6 eV. For light polarised along c, the ε₂ of the transitions between bands first reaches 1 at 0.56 eV. A clear window, in which it stays under 1 just above the plasmon, is looked for only where the plasmon lies under 5 eV.", "At 633 nm, depending on the polarisation, it reflects 38% along a, 32% along b and 37% along c, a contrast of 7 points by the unrounded values.", "Between 0.5 and 5 eV, a small sphere of it in water absorbs with its most prominent peak at 2.53 eV, where its cross-section for each volume is 9.8 μm² per μm³ and ε is 5.8 + 11i for the polarisation that absorbs most. By 5 eV that cross-section has risen further, to 47. The sphere's plasmon needs ε₁ near −3.5 and a small ε₂.", "From 3.86 eV to 4.80 eV, ε₁ is negative for one polarisation and positive for another, and that is the widest of several such stretches. But to count as hyperbolic it has to be larger in size than ε₂ in both, and no such range is 0.05 eV wide. Within that stretch it comes nearest at 4.36 eV, where ε is −4.0 + 11i along a, 6.5 + 17i along b and −3.1 + 11i along c.", "The remaining notes are on the crystal's structure and ground state.", "The crystal lies 11 meV per atom above another structure of this formula, a measured one (COD 2310357) in space group C2/m.", "The magnetic order is undecided, since the lowest states are too close to rank with confidence."]}, "run_times": {"this_property": ["r²SCAN+rVV10 single point with independent-particle optics (3 atoms, 3,200 k-points, 1,600-point k-mesh for the optics, 52 bands, k·p interpolation between the k-points, spin-polarised): 96 s on 16 vCPUs (Intel Xeon)."]}}